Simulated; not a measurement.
{"material": "amorphous Hf₅₅La₂₅Ta₂₀ oxide", "family": "amorphous high-κ oxides", "design": {"base": "Hf", "second": "La", "second_percent": 25, "third": "Ta", "third_percent": 20, "fourth": null, "fourth_percent": 0, "nitrogen": 0}, "nominal_atomic_percent": {"Hf": 18.49, "La": 8.4, "O": 66.39, "Ta": 6.72}, "method": "One cell of this glass, which learned potentials quenched from the melt and DFT then relaxed. One cell's values scatter about the glass's. Springs kept the hot anions from pairing. So fast a quench leaves more disorder than a real glass has, and the composition may really crystallise or unmix. VASP then calculated the cells in r²SCAN+rVV10 at one k-point, without spin. A cell counts as relaxed if no force is over 0.15 eV/Å. A learned potential proposes how the ions follow a strain or a field, and directions in which it slides are pinned. That can leave one cell's modulus a fifth too high. The moduli are Voigt's averages, an upper bound. Neighbours are counted within 1.32 times the cation's usual distance to its three nearest anions, and their means are over the cations. The mean bond length averages each kind of bond's median. The formation energy is from the elements' crystals and molecules, whose runs had their own cutoff and k-meshes, with no correction. The electrons' responses are plain r²SCAN's. The spectrum is of independent electrons on a finer mesh, with the empty bands raised by HSE06's shift. Tauc's line is fitted where α is 30,000 to 200,000 per cm, and no gap is given where it ends well below the cells' lowest transitions. The index is at 633 nm, from ε∞ in a finite field, with that spectrum's dispersion.", "check_against_measurements": {"summary": "Against measurements on dense films and bulk glasses of oxides and oxynitrides, this method's mean error, and its root-mean-square error in a change, were: density 1% low and 5% (45 cases); Young's modulus 18% low and 21% (29 cases); index 1% high and 3% (34 cases); dielectric constant κ 3% low and 37% (76 cases); Tauc gap 13% low and 23% (31 cases, and 1 with no value). Over amorphous materials of all sorts, they were 1% high and 2% for 50 bond lengths, and 1% high and 13% for 53 coordination numbers. No formation energy or thermal conductivity was compared.", "properties": {"density": {"bar": "met", "least_change_taken_as_resolved": "12%"}, "Young's modulus": {"bar": "missed, with an error in a change of 21% (23% among films), against a bar of 11% and 64% for predicting no change", "least_change_taken_as_resolved": "26%"}, "refractive index": {"bar": "missed, with an error in a change of 4.1% among films, against a bar of 3.5% and 19% for predicting no change", "least_change_taken_as_resolved": "7%"}, "dielectric constant κ": {"bar": "missed, with an error in a change of 37% (45% among films), against a bar of 15% and 90% for predicting no change", "least_change_taken_as_resolved": "57%"}, "Tauc gap": {"bar": "missed, with an error in a change of 23%, against a bar of 9% and 39% for predicting no change", "least_change_taken_as_resolved": "26%"}, "mean bond length": {"bar": "missed, with an error in a change of 2.7% among films, against a bar of 2% and 22% for predicting no change", "least_change_taken_as_resolved": "4%"}, "mean coordination number": {"bar": "missed, with an error in a change of 13% (15% among films), against a bar of 10% and 69% for predicting no change", "least_change_taken_as_resolved": "17%"}}}, "atoms_in_the_cell": {"Hf": 18, "La": 7, "O": 64, "Ta": 7}, "density_g_per_cm3": 8.475, "youngs_modulus_gpa": 107.881, "mean_coordination": 6.531, "mean_bond_length_angstrom": 2.182, "formation_energy_ev_per_atom": -3.591, "bulk_modulus_gpa": 114.645, "shear_modulus_gpa": 40.159, "failures": [], "structure_from_the_learned_potential": {"cubic_cell_side_angstrom": 10.861, "positions_angstrom": {"Hf": [[2.285, 8.935, 8.418], [0.151, 6.499, 9.549], [3.907, 7.544, 5.897], [7.742, 6.334, 7.362], [0.119, 6.611, 6.032], [3.849, 0.144, 0.031], [10.09, 3.836, 7.719], [7.728, 1.02, 9.613], [0.128, 0.905, 8.798], [5.49, 2.253, 4.27], [2.078, 2.425, 2.632], [7.49, 2.535, 6.631], [1.778, 3.497, 9.976], [6.023, 5.649, 4.324], [6.525, 9.936, 4.98], [0.856, 5.513, 2.263], [9.8, 3.122, 0.746], [5.632, 8.735, 8.422]], "La": [[2.738, 10.67, 4.685], [5.55, 3.2, 0.879], [8.952, 7.934, 3.543], [9.66, 0.771, 4.24], [2.62, 4.189, 5.712], [9.253, 4.305, 4.128], [4.282, 5.74, 9.507]], "O": [[3.391, 1.541, 1.415], [3.694, 8.558, 3.953], [3.882, 7.535, 7.97], [5.104, 6.718, 2.664], [1.77, 7.826, 10.034], [6.043, 6.388, 6.27], [6.68, 8.107, 4.249], [7.516, 6.0, 2.796], [8.411, 8.32, 7.899], [3.36, 2.235, 4.253], [8.005, 2.585, 0.016], [8.273, 10.754, 0.471], [9.316, 10.449, 8.871], [8.419, 10.0, 5.821], [9.024, 7.036, 9.954], [2.654, 9.566, 1.159], [5.801, 0.861, 10.848], [6.379, 6.962, 8.845], [8.75, 6.412, 5.538], [1.164, 3.666, 1.125], [0.03, 0.092, 6.809], [1.782, 5.338, 9.249], [10.041, 5.928, 7.783], [5.715, 3.649, 9.227], [10.434, 4.325, 9.83], [0.914, 2.657, 8.127], [0.097, 9.07, 2.564], [1.651, 4.176, 3.556], [6.432, 1.555, 2.462], [4.097, 9.687, 9.332], [3.502, 4.096, 0.026], [0.188, 1.808, 10.594], [10.842, 6.294, 3.901], [3.421, 3.864, 7.949], [5.296, 3.95, 3.146], [6.941, 9.779, 9.497], [7.63, 8.291, 0.938], [3.518, 1.66, 9.495], [0.144, 6.787, 0.784], [5.11, 9.826, 1.636], [10.368, 9.204, 10.776], [9.031, 2.048, 8.333], [5.444, 9.169, 6.504], [8.022, 4.339, 7.541], [10.503, 8.547, 5.412], [1.65, 10.607, 9.274], [0.232, 4.522, 6.013], [2.091, 6.602, 6.151], [1.063, 1.0, 3.493], [2.675, 9.254, 6.437], [4.97, 0.173, 4.317], [9.368, 2.59, 5.839], [6.432, 1.348, 8.062], [2.298, 7.139, 1.973], [7.813, 10.214, 3.161], [9.86, 4.791, 1.905], [7.153, 1.222, 5.118], [4.847, 7.519, 0.432], [9.527, 2.322, 2.623], [0.317, 8.153, 7.906], [5.138, 2.651, 6.328], [6.448, 5.309, 0.241], [7.006, 3.882, 4.997], [4.084, 5.8, 4.857]], "Ta": [[3.896, 8.168, 2.086], [4.704, 2.524, 8.257], [0.912, 8.567, 1.0], [9.8, 9.407, 6.973], [8.614, 8.83, 10.051], [6.799, 10.78, 1.654], [6.517, 6.76, 1.286]]}}, "structure_relaxed_by_dft": {"cubic_cell_side_angstrom": 10.826, "positions_angstrom": {"Hf": [[2.286, 8.91, 8.413], [0.142, 6.485, 9.535], [3.916, 7.522, 5.878], [7.751, 6.31, 7.401], [0.137, 6.589, 6.014], [3.76, 0.155, 0.011], [10.069, 3.818, 7.704], [7.709, 1.015, 9.565], [0.145, 0.898, 8.782], [5.459, 2.249, 4.234], [2.043, 2.42, 2.627], [7.474, 2.539, 6.582], [1.812, 3.485, 9.928], [6.056, 5.688, 4.34], [6.49, 9.902, 4.945], [0.861, 5.5, 2.24], [9.769, 3.132, 0.72], [5.603, 8.715, 8.396]], "La": [[2.696, 10.607, 4.654], [5.534, 3.16, 0.871], [8.919, 7.908, 3.56], [9.61, 0.741, 4.17], [2.631, 4.18, 5.687], [9.258, 4.301, 4.115], [4.298, 5.718, 9.478]], "O": [[3.375, 1.553, 1.412], [3.679, 8.496, 3.952], [3.869, 7.522, 7.962], [5.105, 6.685, 2.645], [1.756, 7.809, 10.025], [6.028, 6.364, 6.321], [6.607, 8.01, 4.288], [7.526, 5.991, 2.781], [8.407, 8.296, 7.875], [3.328, 2.24, 4.226], [7.968, 2.574, 0.004], [8.272, 10.736, 0.453], [9.298, 10.415, 8.816], [8.404, 9.928, 5.769], [8.954, 6.965, 9.933], [2.629, 9.544, 1.178], [5.763, 0.823, 10.803], [6.396, 6.975, 8.874], [8.709, 6.381, 5.535], [1.176, 3.68, 1.112], [0.101, 0.088, 6.803], [1.775, 5.341, 9.228], [10.002, 5.917, 7.764], [5.703, 3.671, 9.161], [10.4, 4.315, 9.787], [0.933, 2.637, 8.1], [0.027, 9.111, 2.539], [1.576, 4.146, 3.568], [6.402, 1.517, 2.453], [4.093, 9.673, 9.305], [3.505, 4.098, 0.049], [0.21, 1.815, 10.57], [10.813, 6.288, 3.887], [3.378, 3.868, 7.946], [5.302, 3.944, 3.121], [6.927, 9.772, 9.438], [7.568, 8.309, 0.923], [3.48, 1.7, 9.473], [0.099, 6.781, 0.796], [5.072, 9.751, 1.655], [10.33, 9.143, 10.677], [9.041, 2.031, 8.311], [5.425, 9.154, 6.482], [8.015, 4.312, 7.522], [10.499, 8.515, 5.386], [1.687, 10.585, 9.332], [0.237, 4.509, 6.003], [2.104, 6.571, 6.139], [1.045, 0.973, 3.48], [2.665, 9.231, 6.438], [4.927, 0.172, 4.302], [9.346, 2.553, 5.802], [6.406, 1.367, 8.025], [2.25, 7.136, 1.968], [7.744, 10.137, 3.146], [9.83, 4.787, 1.882], [7.105, 1.193, 5.106], [4.82, 7.458, 0.416], [9.507, 2.323, 2.59], [0.326, 8.123, 7.882], [5.083, 2.673, 6.283], [6.446, 5.25, 0.236], [6.992, 3.874, 4.986], [4.11, 5.78, 4.851]], "Ta": [[3.892, 8.13, 2.072], [4.686, 2.528, 8.208], [0.892, 8.552, 1.009], [9.793, 9.387, 6.951], [8.568, 8.783, 10.001], [6.755, 10.713, 1.601], [6.51, 6.716, 1.26]]}}, "run_times": ["melt and quench on the learned potential PET-MAD-S 1.6 (with VASP's single points, to correct its pressure), 6 runs (96 to 104 atoms): 7,466 to 8,457 s each on 4 vCPUs (AMD EPYC).", "r²SCAN+rVV10 relaxation in VASP, 6 runs (96 to 104 atoms): 516 to 3,133 s each on 16 vCPUs (AMD EPYC, Intel Xeon).", "r²SCAN response to a field in VASP, 4 runs (98 to 104 atoms): 2,062 to 3,987 s each on 16 vCPUs (AMD EPYC, Intel Xeon).", "r²SCAN+rVV10 force constants in VASP, 4 runs (98 to 104 atoms): 1,146 to 2,071 s each on 16 vCPUs (AMD EPYC, Intel Xeon).", "r²SCAN+rVV10 elastic constants in VASP, 6 runs (96 to 104 atoms): 1,728 to 5,448 s each on 16 vCPUs (AMD EPYC, Intel Xeon).", "HSE06 levels in VASP, 4 runs (98 to 104 atoms): 382 to 706 s each on 16 vCPUs (AMD EPYC, Intel Xeon).", "r²SCAN optical spectrum in VASP, 4 runs (98 to 104 atoms): 853 to 1,034 s each on 16 vCPUs (Intel Xeon)."]}